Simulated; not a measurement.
{"formula": "La2Ni3RhAs4", "space_group": "P-4m2", "property": "Bader charges", "method": {"name": "r²SCAN, with Bader's analysis of the density", "program": "our DFT code", "known_error": "In our tests on over 100 crystals, our DFT code's and VASP's mean charges of an element differed by 0.01 e in the median, and by about 0.3 e at most, in perchlorates, where our DFT code's match a calculation with all the electrons."}, "notes": ["Sites are numbered by element in the order of the structure's list, and are given only where an element's atoms differ by 0.05 e or more.", "A Bader charge is not an oxidation state: in a salt it's usually smaller, and in an alloy it also counts how the atoms share the space.", "Our own script averages the atoms' charges, and gives any maximum of the density on a bond between two like atoms of a non-metal or metalloid to those atoms.", "Electrons between the atoms, as in an electride, count as an atom's unless the density has a maximum there.", "The remaining notes are on the crystal's structure and ground state.", "r²SCAN can give a metal moments that are too large, or that the real one lacks, and can choose the wrong order."], "caution": "The crystal's structure or ground state is in some doubt; see the notes after the results.", "values": {"mean_charges_e": {"La": 1.57, "Ni": -0.1, "Rh": -0.49, "As": -0.59}, "charges_of_unlike_sites_e": {"Ni1": 0.02, "Ni2": -0.16, "As1": -0.5, "As2": -0.51, "As3": -0.67}, "mean_basin_volumes_Å3": {"La": 20.3, "Ni": 13.2, "Rh": 18.3, "As": 19.0}}, "structure": {"cell": {"a": 4.26, "c": 9.62}, "sites": [["La", "2g", 0, 0.5, 0.2533], ["Ni", "1a", 0, 0, 0], ["Ni", "2g", 0, 0.5, 0.6123], ["Rh", "1b", 0.5, 0.5, 0], ["As", "1c", 0.5, 0.5, 0.5], ["As", "1d", 0, 0, 0.5], ["As", "2g", 0, 0.5, 0.8621]], "relaxed_in": "r²SCAN", "starting_structure": "a calculated one from the Alexandria database"}, "ground_state": {"method": "r²SCAN", "program": "our DFT code", "energy_above_hull_meV_per_atom": 25, "magnetic_order": "ferromagnetic", "kind_of_order_is_decided_in_this_method": false}, "notes_on_the_results": {"notes": ["The remaining notes are on the crystal's structure and ground state.", "The magnetic order is undecided, since the lowest states are too close to rank with confidence."]}, "run_times": {"this_property": ["Our DFT code, r²SCAN single point with Bader charges (10 atoms, 512 k-points, spin-polarised): 35 s on 16 vCPUs (AMD EPYC)."]}}